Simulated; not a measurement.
{"formula": "Sr3LaAu4", "space_group": "Im-3m", "property": "Bader charges", "method": {"name": "r²SCAN, with Bader's analysis of the density", "program": "our DFT code", "known_error": "In our tests on over 100 crystals, our DFT code's and VASP's mean charges of an element differed by 0.01 e in the median, and by about 0.3 e at most, in perchlorates, where our DFT code's match a calculation with all the electrons."}, "notes": ["A Bader charge is not an oxidation state: in a salt it's usually smaller, and in an alloy it also counts how the atoms share the space.", "Our own script averages the atoms' charges, and gives any maximum of the density on a bond between two like atoms of a non-metal or metalloid to those atoms.", "Electrons between the atoms, as in an electride, count as an atom's unless the density has a maximum there.", "The values leave out spin–orbit coupling."], "values": {"mean_charges_e": {"Sr": 1.36, "La": 1.47, "Au": -1.39}, "mean_basin_volumes_Å3": {"Sr": 19.0, "La": 23.8, "Au": 34.1}}, "structure": {"cell": {"a": 7.575}, "sites": [["Sr", "6b", 0, 0.5, 0.5], ["La", "2a", 0, 0, 0], ["Au", "8c", 0.25, 0.25, 0.25]], "relaxed_in": "r²SCAN", "starting_structure": "a calculated one from the Alexandria database"}, "ground_state": {"method": "r²SCAN", "program": "our DFT code", "energy_above_hull_meV_per_atom": 61, "magnetic_order": "none"}, "run_times": {"this_property": ["Our DFT code, r²SCAN single point with Bader charges (8 atoms, 8×8×8 k-mesh): 13 s on 4 vCPUs (AMD EPYC)."]}}